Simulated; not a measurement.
{"formula": "Ag6TaNbTe8", "space_group": "P-4m2", "property": "band gap", "method": {"name": "HSE06, without phonons or spin–orbit coupling, but for the values that name the coupling", "program": "dft", "known_error": "In our tests on nine compounds of Cu with an early transition metal, HSE06 was usually too wide, by 0.3 eV on average, and in two such oxides of Ag it was within 0.25."}, "notes": ["Whether the gap is direct is left open, since the calculated cell is nearly 8 copies of a smaller one, whose bands it folds together.", "The change that spin–orbit coupling makes to the gap is from HSE06 made self-consistent with it."], "values": {"band_gap_eV": 1.69, "gap_type": null, "least_direct_gap_eV": null, "band_gap_with_spin_orbit_eV": 1.57}, "structure": {"cell": {"a": 8.978, "c": 6.342}, "sites": [["Ag", "1a", 0, 0, 0], ["Ag", "1b", 0.5, 0.5, 0], ["Ag", "4i", 0.2494, 0.2494, 0.5], ["Ta", "1c", 0.5, 0.5, 0.5], ["Nb", "1d", 0, 0, 0.5], ["Te", "4j", 0.2461, 0, 0.2536], ["Te", "4k", 0.2545, 0.5, 0.2548]], "relaxed_in": "r²SCAN+rVV10", "starting_structure": "a guess, made by putting other elements into another crystal's structure, and relaxing or resizing it with learned potentials"}, "ground_state": {"method": "r²SCAN+rVV10", "program": "dft", "energy_above_hull_meV_per_atom": 6, "band_gap_eV": 1.22, "band_gap_with_spin_orbit_eV": 1.12, "magnetic_order": "none"}, "run_times": {"this_property": ["HSE06 single point with band energies (16 atoms, 45 k-points, bands at 5 k-points): 36 s on 32 vCPUs (AMD EPYC).", "HSE06 single point (16 atoms, 8 k-points): 19 s on 16 vCPUs (AMD EPYC).", "HSE06+SOC single point (16 atoms, 8 k-points): 62 s on 32 vCPUs (AMD EPYC).", "Together these used 57 vCPU-minutes."]}}